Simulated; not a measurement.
{"film": "amorphous In–Ga oxide (In:Ga = 1:5)", "defect": "one Cl in place of an O", "series": "Cl atoms in place of O in amorphous In–Ga oxide (In:Ga = 1:5), from site to site", "method": "Plane-wave PAW DFT in our DFT code, at the one k-point (¼, ¼, ¼) and at the film's own fixed lattice. r²SCAN found the structures, with the middle of a smooth cutoff at 330 eV in the searches and then at 540 eV. HSE06, DD-PBE0 and HISS are single points at those structures, at 510 eV. DD-PBE0 has 1/ε∞ = 0.298 of exact exchange, by the film's calculated ε∞, and HISS is a double range-separated hybrid. An even number of electrons was relaxed without spin, and then tested for a lower magnetic state in r²SCAN, but not in the hybrids. \"HSE06, relaxed\" is no single point, but has each structure converged again in HSE06. At each charge DFT relaxed starting structures about the site. Where a first round of those gave a form of the wanted sort, with an even number of electrons, a learned potential proposed more. The lowest form of that sort was taken, which needn't be the lowest in the cell. Where hops were searched, it then settled, step by step, into any lower minimum that it reaches with its charge kept, either over less than 0.2 eV or, if that minimum is no hop away, by a way no higher than its lowest hop. The film wasn't annealed about it. At +1 it's the ion Cl⁻ at the chosen O's site, or within 2.5 Å of it. At −1, r²SCAN searched for a form that traps two further electrons on metals, of which one lies within 4.2 Å of that site or of the ion. Where there is none, or the level (+1/−1) lies over the conduction edge, it's a shallow donor as far as this search shows, and any such trap is at most metastable. Its starts had the ion at or beside its site, so that form and level are for an ion that has had no time to diffuse away. Parting into a neutral vacancy and a distant ion is often lower, and is estimated apart, where both were calculated. That adds the vacancy's formation energy to that of the added ion that is its cell's lowest in r²SCAN, with no interaction or barrier. Charge 0 wasn't searched, since all three traps of one electron that we tested gave it to the band in a larger cell. A formation energy has the Fermi level at the same method's conduction edge, counts Cl from ½Cl₂ and O from ½O₂ at rest, and has Kumagai and Oba's correction for a charge's images. A level (q/q′) is the Fermi level at which those charges' lowest forms tie. Unless they say otherwise, levels are counted from the same method's conduction edge in the perfect cell, with its atoms at rest, so a positive one is in the band. The valence edge is that cell's highest filled level, and a level under it means that the holes would rather be in the band. Two charges' forms may lie at different places, and what is calculated from both then includes the energy of that move. The edges are from a 2×2×2 mesh through Γ. Electrons that spread over more than a quarter of the atoms are the band's, and give no value. Atoms' charges and spins, lengths and harmonic wavenumbers are r²SCAN's, the last with all but the defect's own atoms held. A free energy adds the ideal gases, those atoms' modes and an O₂'s spin states, less the chosen O's three modes for each O of the film that those atoms include or replace, and no other change in the film's vibrations or edges. To see whether the glass itself had relaxed, each of r²SCAN's forms was undone and relaxed, which can miss a gain. A form one hop away wasn't, and may include one. It's the end of a hop that was recorded, and others may end lower. In, Ga and Zn count as bonded to O, F or N within 2.65, 2.35 and 2.5 Å, and to Cl within 0.35 more. Two anions are bonded within 2.1 Å, or 2.3 with Cl. A metal's count of O leaves out an added O₂. Its bond to O is broken or made if it passes that length by 0.15 Å on both sides. Coordinates are in Å from the middle of the defect's anions, or from the O that has most of a lone hole, as are a form's distances to the chosen site and to other forms. The film's change leaves out any atom that is added or taken out, with its bonds.", "film's_making": "The film is modelled by 8 cubic, periodic and stoichiometric cells of 180 atoms, with no surface and no hydrogen of their own. A learned potential cooled each from a melt, at 10 K/ps from 1,900 to 700 K, at no pressure. r²SCAN relaxed the cells to zero pressure, though a cube keeps a shear stress of about 1 GPa, and aged them: it put a vacancy (neutral, and +2) or a proton at each O, or a hydride beside each metal atom, relaxed, undid that and relaxed again, and kept any form that was over 0.04 eV lower with no O–O or metal–metal bond. A wider search can still find lower ones. A sputtered or ALD film isn't made so, and its structure may differ.", "known_errors": "At 30 sites of ten such defects in three compositions, r²SCAN's search was repeated with up to twice the starts and other random shakes. Of their 55 forms, 51 kept their energy within 0.05 eV. The other four differed by 0.3 to 0.5 eV (20 to 35% of r²SCAN's mean gap), two each way, so a search can miss a lower form. The two that fell were among the five traps beside F or Cl, so the level (+1/−1) may well be too high, there by 0.15 eV. In cells four times as large, relaxed again in r²SCAN at the lower cutoff and with no new search, 55 formation energies moved by 0.13 eV, and 39 levels by 0.12 (root mean squares; both about 9% of that gap). Those of charged added O, of two holes and of two trapped electrons moved by up to 0.5. At the same structures, 16 r²SCAN levels differed in VASP by 0.04 eV, and 47 formation energies by 0.08 (root mean squares; 3 and 6% of that gap). At 15 sites this defect's formation energy at +1 was higher there, by 0.13 eV (9%) on average, for a reason that we haven't traced. From each method's conduction edge, 27 two-electron levels of added O, and of N, F or Cl in an O's place, lay on average 0.60 eV higher in r²SCAN than in the RPA with G₀W₀'s edge, and 0.42 higher in HSE06 (20 and 14% of G₀W₀'s gap). DD-PBE0's and HISS's differed from the RPA's by 2 and 4% of it (root mean squares).", "lab_check": "No energy or level of this defect in an amorphous film was compared with a measurement, so those and their trends with composition are unchecked. In crystals, the enthalpies of making ZnCl₂, GaCl₃ and InCl₃ from their metals' oxides and Cl₂, with O₂ given off, were compared with measured ones, at 298 K and with r²SCAN's harmonic modes. HSE06's were 0.06 eV off for each Cl (a root mean square; 25% of these small enthalpies), within our bar of 0.2 eV, r²SCAN's 28%, DD-PBE0's 24% and HISS's 9%. HSE06's changes between metals were off by 12% of the measured changes, within our bar of 50%. None has dispersion, which would lower these open crystals, so errors may cancel there. HSE06's gap of amorphous InGaZnO₄ is 21% under measured ones, and DD-PBE0's and HISS's are 8 to 9% over.", "cell": {"atoms": "In12 Ga60 O108", "side_Å": 12.97, "film's_density_g/cm³": 5.5}, "site": "cell 1, site 81 (InGa3), an O that was chosen at random, apart from its cell's others", "that_O_in_the_perfect_film": {"its_metals_(and_how_many_O_each_has)": "Ga at 1.91 Å (4 O), Ga at 2.06 Å (5 O), Ga at 2.07 Å (5 O), In at 2.33 Å (6 O)", "Bader_charge_e": -1.33, "electron's_potential_energy_over_the_mean_at_O_eV": -0.27, "atoms_within_3.5_Å_of_it_xyz": "O 0.00 0.00 0.00; Ga -1.52 -1.14 0.08; Ga 0.45 1.36 1.49; Ga 0.37 1.29 -1.58; In 1.61 -1.55 -0.66; O 0.69 2.48 -0.08; O 1.94 0.30 -1.77; O -0.44 -2.62 -0.24; O -1.30 1.90 1.68; O -0.83 0.41 -2.79; O 0.73 0.19 2.90; O -2.18 -1.00 1.83; O -2.65 -0.76 -1.35; O 1.94 -2.52 1.14"}, "cell's_gap_eV": {"r²SCAN": 2.09, "HSE06": 3.2, "DD-PBE0": 4.38, "HISS": 4.18, "HSE06, relaxed": 3.23}, "calculated_static_permittivity_in_the_correction": 11.8, "charges": [{"charge": "+1", "starting_structures": "31", "it_is": "a chloride ion", "its_anions": [{"atom": "Cl", "its_metals_(and_how_many_O_each_has)": "In at 2.51 Å (4 O), Ga at 2.51 Å (4 O)", "Bader_charge_e": -0.63}], "from_the_chosen_site_Å": 0.46, "film's_change": {"furthest_move": "Ga by 1.95 Å", "move_over_0.5_Å": "1 Ga and 2 O", "bonds_broken": "2 In–O and 2 Ga–O", "bonds_made": "1 In–O and 3 Ga–O"}, "atoms_within_3.5_Å_xyz": "Cl 0.00 0.00 0.00; In 2.07 -1.26 -0.63; Ga 0.82 1.74 -1.63; Ga 0.85 1.88 1.75; O -0.35 -2.82 0.14; O 1.09 2.71 0.04; O 2.35 0.68 -1.66; O -0.96 2.24 1.77; O -2.05 -0.90 2.06; O -2.14 -0.44 -2.13; O -0.33 1.05 -2.95; O 1.05 0.54 3.00; Ga -1.86 -2.45 1.04; O 2.28 -2.22 1.20", "its_own_atoms'_wavenumbers_cm⁻¹": [258, 233, 155], "formation_energy_eV": {"r²SCAN": 1.85, "HSE06": 2.09, "DD-PBE0": 2.54, "HISS": 2.5, "HSE06, relaxed": 2.11}, "of_which_the_images'_correction_in_r²SCAN_eV": 0.08, "to_add_for_a_free_energy_eV": {"against": "1 bar of Cl₂ and 0.2 bar of O₂", "100 °C": -0.04}}, {"charge": "−1", "starting_structures": "49, of which 33 shared their charge with a band, or had no bond to hold it", "it_is": "a chloride ion, with two electrons trapped near it", "its_anions": [{"atom": "Cl", "its_metals_(and_how_many_O_each_has)": "Ga at 2.47 Å (4 O), In at 2.52 Å (4 O)", "Bader_charge_e": -0.65}], "trapped_electrons": {"of_the_highest_filled_level": "In with 3 O has 36% (and gains 0.92 e), Ga with 4 O has 5% (and gains 0.13 e)", "closest_of_those_metals": "In–Ga at 2.95 Å, against 3.08 in the perfect film"}, "from_the_chosen_site_Å": 0.52, "film's_change": {"furthest_move": "O by 2.40 Å", "move_over_0.5_Å": "9 O and 3 Ga", "bonds_broken": "3 In–O and 3 Ga–O", "bonds_made": "2 In–O and 4 Ga–O"}, "atoms_within_3.5_Å_xyz": "Cl 0.00 0.00 0.00; Ga 0.93 1.73 -1.50; In 2.10 -1.26 -0.58; O -0.34 -2.86 0.14; O 1.54 2.55 0.14; O 2.45 0.62 -1.63; O -2.04 -0.43 -2.23; O -0.15 1.03 -2.92; O -2.30 -0.94 1.99; Ga 1.20 2.21 1.95; O 1.25 0.60 2.92; Ga -1.81 -2.46 1.11; O 2.27 -2.21 1.24; Ga 0.08 -0.74 3.42", "its_own_atoms'_wavenumbers_cm⁻¹": [243, 206, 155], "trapped_electrons'_Kohn–Sham_level_from_the_conduction_edge_eV": {"r²SCAN": -0.14, "HSE06": -0.64, "DD-PBE0": -1.6, "HISS": -1.03, "HSE06, relaxed": -0.76}, "formation_energy_eV": {"r²SCAN": 3.82, "HSE06": 3.59, "DD-PBE0": 3.09, "HISS": 3.39, "HSE06, relaxed": 3.54}, "of_which_the_images'_correction_in_r²SCAN_eV": 0.15, "to_add_for_a_free_energy_eV": {"against": "1 bar of Cl₂ and 0.2 bar of O₂"}}], "between_the_charges'_forms_in_r²SCAN_Å": {"+1 and −1": 0.1}, "levels_from_the_conduction_edge_eV": {"(+1/−1)": {"r²SCAN": 0.99, "HSE06": 0.75, "DD-PBE0": 0.28, "HISS": 0.45, "HSE06, relaxed": 0.71}}, "stablest_of_these_charges_at_the_conduction_edge,_before_any_hop": {"r²SCAN": "+1", "HSE06": "+1", "DD-PBE0": "+1", "HISS": "+1", "HSE06, relaxed": "+1"}, "those_methods_agree_on_it": true, "formation_energy_of_this_site's_bare_vacancy,_before_any_settling_elsewhere,_by_charge_eV": {"+2": {"r²SCAN": 3.86, "HSE06": 4.09, "DD-PBE0": 5.17, "HISS": 5.21, "HSE06, relaxed": 4.12}, "0": {"r²SCAN": 4.0, "HSE06": 3.76, "DD-PBE0": 3.84, "HISS": 4.08, "HSE06, relaxed": 3.76}}, "energy_of_filling_it_from_½Cl₂,_with_electrons_at_the_conduction_edge_eV": {"from charge 0 to +1": {"r²SCAN": -2.16, "HSE06": -1.68, "DD-PBE0": -1.3, "HISS": -1.58, "HSE06, relaxed": -1.65}, "from charge +2 to +1": {"r²SCAN": -2.01, "HSE06": -2.01, "DD-PBE0": -2.64, "HISS": -2.71, "HSE06, relaxed": -2.01}}, "if_it_parts_into_that_vacancy_and_a_distant_ion": {"added_ions_compared_in_this_cell": 1, "formation_energy_of_the_lowest_at_−1_eV": {"r²SCAN": -0.52, "HSE06": -0.54, "DD-PBE0": -1.17, "HISS": -1.29, "HSE06, relaxed": -0.57}, "its_sum_with_the_neutral_vacancy's_eV": {"r²SCAN": 3.48, "HSE06": 3.22, "DD-PBE0": 2.66, "HISS": 2.79, "HSE06, relaxed": 3.19}, "that_sum_over_the_searched_form_at_−1_eV": {"r²SCAN": -0.34, "HSE06": -0.37, "DD-PBE0": -0.42, "HISS": -0.6, "HSE06, relaxed": -0.35}, "level_(+1/−1)_with_that_sum,_from_the_conduction_edge_eV": {"r²SCAN": 0.82, "HSE06": 0.57, "DD-PBE0": 0.06, "HISS": 0.15, "HSE06, relaxed": 0.54}}, "notes": ["At charge +1, the film doesn't go back once the defect is undone, but in r²SCAN stays 0.65 eV over where it began.", "At charge −1, in r²SCAN, the highest filled level lies over the conduction edge or within 0.3 eV of it, so in a larger cell the band may take its electrons.", "At charge −1, the film doesn't go back once the defect is undone, but in r²SCAN stays 0.65 eV over where it began.", "In r²SCAN, HSE06, DD-PBE0, HISS and relaxed HSE06 it's a shallow donor here, unless the ion can leave its site behind, and this form at −1 is at most metastable."], "note_on_the_runs": "A run of rough relaxations has up to four, with the time of all and the steps of the longest.", "run_times": ["rough r²SCAN relaxations of a search, in our DFT code, 38 runs (180 atoms): 113 to 3,858 s each on 4 vCPUs (AMD EPYC, Intel Xeon).", "relaxations with a learned potential, and not DFT (180 atoms): 8 s on one shared H100.", "r²SCAN relaxation and single point, in our DFT code, 4 runs (180 atoms): 195 to 670 s each on 8 vCPUs (AMD EPYC, Intel Xeon).", "single points in HSE06, DD-PBE0, HISS, with the search for lower states, in our DFT code, 2 runs (180 atoms): 42 to 68 s each on one H100.", "HSE06 relaxation and single point, in our DFT code, 2 runs (180 atoms): 28 to 38 s each on one H100.", "r²SCAN force constants by finite differences, in our DFT code, 3 runs (180 atoms): 388 to 908 s each on 8 vCPUs (Intel Xeon).", "the molecule Cl₂ in each method, with its modes, in our DFT code (2 atoms): 158 s on 8 vCPUs (AMD EPYC).", "the molecule O₂ in each method, in our DFT code (2 atoms): 52 s on one H200.", "rough r²SCAN relaxations of a search, in our DFT code (180 atoms): 7 s on one H200.", "r²SCAN relaxation and single point, in our DFT code (180 atoms): 11 s on one H200.", "single points in HSE06, DD-PBE0, HISS, with the search for lower states, in our DFT code (180 atoms): 41 s on one H200.", "HSE06 relaxation and single point, in our DFT code (180 atoms): 24 s on one H200.", "single points in r²SCAN, HSE06, DD-PBE0, HISS, with the search for lower states, in our DFT code (180 atoms): 135 s on one H200.", "single points in HSE06, with the search for lower states, in our DFT code (180 atoms): 35 s on one H200."]}